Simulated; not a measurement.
{"formula": "CdMn2I6", "space_group": "C2/m", "property": "band gap", "method": {"name": "HSE06, without phonons or spin–orbit coupling, but for the values that name the coupling", "program": "dft", "known_error": "We have no test on such magnets, and in our tests on 44 magnetic insulators of 3d metals HSE06 missed the measured gap by 0.7 eV on average."}, "notes": ["Whether the gap is direct is judged in the zone of the magnetic cell, which is twice as large as the crystal's primitive cell and folds its bands.", "Excitations within a partly filled d shell can absorb light far below this gap.", "That is with the moments along c, and is only an estimate, since a magnet's band edges may be other states in the two methods.", "The remaining notes are on the crystal's structure and ground state.", "r²SCAN+U+rVV10 can choose the wrong magnetic order, or give one to a crystal that really has none."], "caution": "The crystal's structure or ground state is in some doubt; see the notes after the results.", "values": {"band_gap_eV": 3.28, "gap_type": "indirect, but nearly direct", "least_direct_gap_eV": 3.3, "band_gap_with_spin_orbit_eV": 3.11, "sizes_of_the_largest_moments_within_atomic_spheres_μB": {"Mn": 4.51}}, "structure": {"cell": {"a": 14.203, "b": 4.357, "c": 11.461, "beta": 97.71}, "sites": [["Cd", "2a", 0, 0, 0], ["Mn", "4i", 0.288, 0, 0.2696], ["I", "4i", 0.096, 0, 0.2387], ["I", "4i", 0.1483, 0, 0.5994], ["I", "4i", 0.3652, 0, 0.0616]], "relaxed_in": "r²SCAN+U+rVV10 (U = 1.7 eV on Mn)", "starting_structure": "a calculated one from the Alexandria database"}, "ground_state": {"method": "r²SCAN+U+rVV10", "program": "dft", "energy_above_hull_meV_per_atom": 81, "band_gap_eV": 2.7, "band_gap_with_spin_orbit_eV": 2.53, "magnetic_order": "antiferromagnetic"}, "notes_on_the_results": {"notes": ["The gap with spin–orbit coupling is HSE06's, less the 0.17 eV that the coupling takes from the gap in r²SCAN+U+rVV10 on this structure.", "The remaining notes are on the crystal's structure and ground state.", "The ground state's band edges weren't searched for again with spin–orbit coupling, so its gap with that may be too wide."]}, "run_times": {"this_property": ["HSE06 single point with band energies (18 atoms, 12 k-points, bands at 10 k-points, spin-polarised): 1.8 min on 32 vCPUs (Intel Xeon)."]}}